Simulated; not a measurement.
{"formula": "Zr6AlN", "space_group": "R-3", "property": "orbital make-up of the electronic states", "method": {"name": "r²SCAN, with Löwdin's projections of the states", "program": "our DFT code", "known_error": "In our tests on 61 crystals, our DFT code and VASP agreed within 0.05 eV on a centre and 1 point on a share nine times in ten, but another choice of orbitals often changes a share by 10 to 60% of itself, and typically moves a centre by 0.1 eV, or by 0.3 for an early metal's d and 0.7 for a metal's p."}, "notes": ["Our DFT code projects the states on free atoms' orbitals, made orthogonal by Löwdin's method, and our own script averages over energy, so counts and shares are approximate.", "A shell's centre is the mean energy of the middle 80% of its filled states, over all its element's atoms, and its marks are the means around their 10% and 90% points. Its count includes its share of the bonds, so a formally empty shell has one too.", "What a shell has below the lowest energy that is counted, as in the 2s bands of N, O and F, is left out, so its count can be short.", "Energies are from the Fermi level, and states are counted down to −12 eV. A shell may have gaps between its marks, so its centre is a mean and needn't be a level. Weight in a distant band can pull a mark far out, and the centre too.", "Densities of states are of both spins, and are converged to about 5%, except beside narrow peaks and in dips. Those at the Fermi level are averaged over about 0.1 eV, so beside a steep edge they take in its tail.", "The rest of the states lies in shells that aren't named, such as most elements' outer s, or in no orbital, as between the atoms. Most metals' empty p shells aren't projected on, so their neighbours' counts and shares take in part of that weight."], "structure": {"cell": {"a": 8.496, "c": 7.683}, "sites": [["Zr", "18f", 0.0769, 0.2494, 0.6607], ["Al", "3a", 0, 0, 0], ["N", "3b", 0, 0, 0.5]], "relaxed_in": "r²SCAN", "starting_structure": "a calculated one from the Alexandria database"}, "values": {"filled_shells": {"Zr 4d": {"electrons_per_atom": 3.0, "centre_eV": -1.52, "lower_mark_eV": -4.3, "upper_mark_eV": -0.3}, "Al 3p": {"electrons_per_atom": 2.5, "centre_eV": -1.96, "lower_mark_eV": -3.4, "upper_mark_eV": -0.7}, "N 2p": {"electrons_per_atom": 4.1, "centre_eV": -4.99, "lower_mark_eV": -5.5, "upper_mark_eV": -2.8}}, "states_at_the_fermi_level_per_eV_per_atom": 0.87, "mean_states_per_eV_per_atom_in_ranges_from_the_fermi_level": {"−1.5 to 0 eV": 0.98, "−0.3 to 0 eV": 0.87, "0 to 0.3 eV": 0.77, "0 to 1.5 eV": 0.77}, "shares_at_the_fermi_level_percent": {"Zr 4d": 84, "Al 3p": 3, "N 2p": 2, "the rest": 11}, "states_at_the_fermi_level_per_eV_per_atom_of_its_element": {"Zr 4d": 0.97, "Al 3p": 0.23, "N 2p": 0.11}}, "ground_state": {"method": "r²SCAN", "program": "our DFT code", "energy_above_hull_meV_per_atom": 96, "magnetic_order": "none"}, "notes_on_the_results": {"notes": ["Within 1.5 eV of the Fermi level the density of states, per eV and atom and averaged over about 0.1 eV, is highest (1.15) at −1.30 eV. It stays above half of that from −2.48 to +0.78 eV, which reaches beyond those 1.5 eV. Within 1.5 eV of the Fermi level it is lowest (0.56) at +0.85 eV."]}, "run_times": {"this_property": ["Our DFT code, r²SCAN single point with density of states (8 atoms, 7×7×7 k-mesh, 13×13×13 k-mesh for the density of states): 16 s on 16 vCPUs (AMD EPYC)."]}}